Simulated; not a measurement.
{"title": "On bare rutile TiO₂(110), one Ti atom takes 2 CH₃COO", "sort": "removal by an acid", "process": "A model of a step in thermal atomic layer etching. Materials and reagents are varied systematically, so this pair needn't be a known or workable etch.", "surface": "bare rutile TiO₂(110). The reacting atom is one of the top Ti atoms, chosen for its low coordination. It starts with 5 O as neighbours.", "notation": "Each energy is that of its equation's right side less the left, so it's negative where energy is released. What isn't in square brackets is a gas.", "series": [{"series": "On oxides, a metal atom takes 2 CH₃COO", "what_changes": "the surface", "here": "bare rutile TiO₂(110)"}, {"series": "On the (110) face of a rutile dioxide, a metal atom takes 2 CH₃COO", "what_changes": "the compound", "here": "TiO₂"}, {"series": "On bare rutile TiO₂(110), one Ti atom takes 2 of an anionic ligand", "what_changes": "the ligand", "here": "CH₃COO"}, {"series": "On bare rutile TiO₂(110), one Ti atom takes one CH₃COO after another", "what_changes": "their number", "here": 2}], "method": {"slab": "The slab was cut from the bulk crystal, with 3 trilayers, of which the lowest is held. Its back has split water, which stands in for the crystal below. For this record DFT relaxed all but the 54 held atoms of the slab's 126 (Ti₃₆H₁₂O₇₈), in a periodic cell of 10.97 by 10.97 Å at 72° (1.15 nm²) that is 30 Å high.", "dft": "Plane-wave PAW DFT in our DFT code, with a cutoff of 570 eV (around which the plane waves fade out), the Γ point alone, Gaussian smearing of 0.02 eV and a dipole correction. Each gas is one molecule in a box, at the same cutoff. Structures were converged on r²SCAN+rVV10's own forces, to 0.03 eV/Å unless a doubt says otherwise, by our optimiser, in which a learned potential only chooses the next point. Each energy is then a single point with a search for lower electronic states, magnetic ones included. The values in HSE06-D3(BJ), rev-vdW-DF2, RPBE and ωB97M-V are such single points on r²SCAN+rVV10's structures, and not those methods' own minima or saddles. RPBE has no dispersion term, so can put a state that dispersion binds, as it does a large adsorbed molecule, far too high. The values on a finer k-mesh are single points on the same structures.", "search": "Each changed surface was searched with the potential PET-MAD-S 1.6, learned from r²SCAN without spin, with D3(BJ) added, in 432 to 528 relaxations from random starts, short hot dynamics, ligands placed anew, hops of anions and hops of protons. Only forms in which every ligand is whole and bonded to the reacting atom, and no other metal atom has moved by over 1.6 Å, were counted. Those counts include a deeper search, from new starts and with more moves of anions, for the surface with 1 CH₃COO on its Ti atom and 1 H on its O atoms and the surface with 2 CH₃COO on its Ti atom and 2 H on its O atoms. Molecules' shapes and spins were searched with the learned potential OrbMol-v2. DFT relaxed the lowest one or few of each, and its own lowest is given. A lower form may exist."}, "known_errors": ["This sort missed our check against whether acetylacetone etches oxide powders continuously, a little or not at all, which tests only an order. Over 9 cases, the energy of an atom's whole removal from one flat face in r²SCAN+rVV10 put 7 of 20 like pairs (35%) in the measured order, where the mark was 75% and chance gives 50%. So these energies alone don't tell which oxides an acid etches. No other acid was tested. Split afterwards, 4 of 6 pairs of one valence were right, but only 3 of the other 14. The likely reason is that these energies lack the entropy of the gas that is used up, and so favour a metal that takes more ligands.", "A search with twice the effort and another seed led DFT to a form of one of the changed surfaces over 0.1 eV lower in 11 of 46 repeated cases (by up to 1.33 eV). Those repeats were made without any deeper search. On halides, slabs with 1.5 to 2.1 times the atoms changed 12 cases' energies by 0.076 eV on average (2.1% of their mean size), and by at most 0.22. VASP, on the same structures and where it found the same total moments, changed 26 cases' energies by 0.035 eV on average (1.3% of their mean size), and by at most 0.18. A finer k-mesh changed 24 cases' energies by 0.007 eV on average (0.2% of their mean size), and by at most 0.08.", "With two or more ligands on the atom, one search alone can miss a far lower form. ", "Molecules and crystals passed our check of the changes between like cases, against measured or tabulated enthalpies, which include the vibrations that these energies lack. r²SCAN+rVV10's mean errors, with their shares of the enthalpies' mean size, were 0.17 eV (5%) for 19 sublimations of halides, 0.10 eV (9%) for 13 gaseous dimers and adducts, 0.31 eV (33%) for 9 gas reactions that each exchange two to four F for Cl (half of it from InF₃ alone) and 0.33 eV (35%) for 4 reactions that form gaseous acetylacetonates. In the first two groups its values mostly lie above the enthalpies. On r²SCAN+rVV10's structures the four shares were 4, 8, 50 and 52% in HSE06-D3(BJ); 11, 10, 39 and 46% in rev-vdW-DF2; 43, 42, 41 and 53% in RPBE; 4, 5, 35 and 24% in ωB97M-V.", "Energies are electronic ones, extrapolated to no smearing, with no zero-point, thermal or entropy terms and no spin–orbit coupling. They hold for this slab and coverage, and the slab's size wasn't varied for this case.", "These are differences between minima. No barrier was calculated, nor any decomposition of the ligands, and each gas is the one written molecule, though some would condense or form larger ones."], "doubts": ["Some of these results are doubtful; see the notes after them."], "values": [{"quantity": "energy to take up the last ligand from its acid", "definition": "[the surface with 1 CH₃COO on its Ti atom and 1 H on its O atoms] + CH₃COOH → [the surface with 2 CH₃COO on its Ti atom and 2 H on its O atoms]", "eV": {"r²SCAN+rVV10": -0.93, "HSE06-D3(BJ)": -0.77, "rev-vdW-DF2": -0.71, "ωB97M-V": -0.9, "r²SCAN+rVV10 on a finer k-mesh": -0.94}}], "notes": ["In the search for the surface with 2 CH₃COO on its Ti atom and 2 H on its O atoms, the learned potential met a form 1.18 eV below its own lowest, in which a ligand was no longer bonded to the reacting atom, and which DFT didn't calculate. That form was passed over, so the state may be metastable."], "states": {"about": "All of these are r²SCAN+rVV10's, unless a key names another method. An atom's number is its place in the cell, and a bonded neighbour is any atom within about 1.3 times the sum of the covalent radii. A slab's gap and edges are those of the whole thin slab at its k-points, surface states and underside included, so they aren't the material's own. The dipole is the whole cell's, and is positive where its positive end is on top. Numbers differ from state to state. Positions are those of the reacting atom, its ligands and their bonded neighbours, or of the atoms around a vacancy, with the vacuum along +z.", "each": [{"state": "the starting surface", "formula": "Ti₃₆H₁₂O₇₈", "bonded_neighbours_Å": {"Ti98": "O86 1.79, O110 1.94, O109 1.94, O119 1.94, O118 1.94"}, "bonds_that_tie_it_to_the_surface_Å": {"Ti98": [1.79, 1.94, 1.94, 1.94, 1.94]}, "bader_charges_e": {"Ti98": 2.33}, "gap_eV": {"r²SCAN+rVV10": 2.27, "HSE06-D3(BJ)": 3.43}, "band_edges_from_the_vacuum_eV": {"r²SCAN+rVV10": {"highest_filled": -7.53, "lowest_empty": -5.26}, "HSE06-D3(BJ)": {"highest_filled": -8.27, "lowest_empty": -4.84}}, "dipole_e_Å": -0.52, "positions_Å": "O86 2.40 1.74 12.84; Ti98 2.40 1.73 14.64; O109 0.49 1.84 14.97; O110 2.87 3.58 14.97; O118 1.93 -0.13 14.95; O119 4.31 1.62 14.95"}, {"state": "the surface with 1 CH₃COO on its Ti atom and 1 H on its O atoms", "formula": "Ti₃₆C₂H₁₆O₈₀", "other_starts_relaxed_by_dft_lie_higher_by_eV": [0.34, 0.4], "bonded_neighbours_Å": {"Ti98": "O118 1.93, O109 1.94, O119 1.96, O110 1.96, O86 1.96, O128 2.04", "H127": "O122 0.96"}, "bonds_that_tie_it_to_the_surface_Å": {"Ti98": [1.93, 1.94, 1.96, 1.96, 1.96]}, "ligands'_bonds_to_metal_atoms_Å": ["CH₃COO: O128–Ti98 2.04, O131–Ti97 2.01"], "rise_from_its_starting_place_Å": 0.17, "bader_charges_e": {"Ti98": 2.38, "O128": -1.24, "O131": -1.22, "sum over the ligands": -0.61}, "gap_eV": {"r²SCAN+rVV10": 2.26, "HSE06-D3(BJ)": 3.41}, "dipole_e_Å": 0.0}, {"state": "the surface with 2 CH₃COO on its Ti atom and 2 H on its O atoms", "formula": "Ti₃₆C₄H₂₀O₈₂", "other_starts_relaxed_by_dft_lie_higher_by_eV": [0.06, 0.06, 0.18, 0.19], "bonded_neighbours_Å": {"Ti98": "O110 1.90, O125 1.91, O109 2.00, O119 2.01, O137 2.14, O127 2.14, O86 2.44", "H141": "O122 0.97", "H142": "O118 0.97"}, "bonds_that_tie_it_to_the_surface_Å": {"Ti98": [1.9, 1.91, 2.0, 2.01, 2.44]}, "ligands'_bonds_to_metal_atoms_Å": ["CH₃COO: O127–Ti98 2.14, O130–Ti99 2.04", "CH₃COO: O134–Ti97 2.05, O137–Ti98 2.14"], "rise_from_its_starting_place_Å": 0.65, "bader_charges_e": {"Ti98": 2.35, "O127": -1.23, "O130": -1.24, "O134": -1.24, "O137": -1.23, "sum over the ligands": -1.27}, "gap_eV": {"r²SCAN+rVV10": 2.25, "HSE06-D3(BJ)": 3.4}, "band_edges_from_the_vacuum_eV": {"r²SCAN+rVV10": {"highest_filled": -6.33, "lowest_empty": -4.09}, "HSE06-D3(BJ)": {"highest_filled": -7.07, "lowest_empty": -3.66}}, "dipole_e_Å": 0.24, "positions_Å": "O86 2.40 1.74 12.85; Ti97 0.03 0.03 14.77; Ti98 2.40 1.74 15.29; Ti99 4.78 3.43 14.77; O109 0.48 1.88 14.73; O110 2.82 3.57 15.01; O118 4.35 -0.89 16.11; O119 4.32 1.58 14.73; O122 0.44 4.36 16.11; O125 1.98 -0.11 15.00; O127 3.55 1.50 17.08; C128 4.47 2.27 17.47; C129 5.13 1.98 18.78; O130 4.88 3.27 16.81; H131 4.56 1.26 19.36; H132 6.12 1.58 18.56; H133 5.26 2.91 19.33; O134 -0.07 0.20 16.81; C135 0.33 1.19 17.47; C136 -0.32 1.48 18.78; O137 1.25 1.97 17.08; H138 -0.57 0.55 19.29; H139 0.30 2.11 19.41; H140 -1.26 2.00 18.56; H141 0.80 3.75 16.78; H142 3.99 -0.28 16.78"}, {"state": "CH₃COOH", "formula": "C₂H₄O₂", "bonded_neighbours_Å": {"H1": "O2 0.97"}, "bader_charges_e": {"H1": 0.59, "O5": -1.23}}]}, "notes_on_the_results": {"doubts": ["Binding on this face swings with the number of layers. On the bare slab, split water is bound about 0.1 eV (8%) more strongly than the mean for six and seven layers, and NH₃ within 2% of it. The slab's highest filled level lies in its lower half, about 0.3 eV inside the upper half's gap."]}, "run_times": ["r²SCAN+rVV10 relaxation in our DFT code, with the learned potential PET-MAD choosing the steps, 9 runs (126 to 142 atoms): 52 to 285 s each on 16 vCPUs (AMD EPYC, AMD EPYC 9755, Intel Xeon).", "r²SCAN+rVV10 single point in our DFT code, with a search for lower electronic states, 12 runs (126 to 142 atoms): 87 to 792 s each on 16 vCPUs (AMD EPYC, AMD EPYC 9755, Intel Xeon).", "search for low forms with the learned potential PET-MAD and D3(BJ), 7 runs (129 to 142 atoms): 1,433 to 6,318 s each on 16 vCPUs (AMD EPYC, Intel Xeon).", "search for low forms with the learned potential PET-MAD and D3(BJ) (126 atoms): 2,694 s on 32 vCPUs (AMD EPYC).", "rev-vdW-DF2 single point in our DFT code, with a search for lower electronic states, 3 runs (126 to 142 atoms): 41 to 228 s each on 16 vCPUs (AMD EPYC, AMD EPYC 9755, Intel Xeon).", "RPBE single point in our DFT code, with a search for lower electronic states, 3 runs (126 to 142 atoms): 26 to 99 s each on 16 vCPUs (AMD EPYC, AMD EPYC 9755, Intel Xeon).", "HSE06-D3(BJ) single point in our DFT code, with a search for lower electronic states (126 atoms): 19 s on one H200.", "ωB97M-V single point in our DFT code, with a search for lower electronic states, 2 runs (126 to 142 atoms): 35 to 47 s each on one H100.", "HSE06-D3(BJ) single point in our DFT code, with a search for lower electronic states (134 atoms): 585 s on 16 vCPUs (Intel Xeon).", "ωB97M-V single point in our DFT code, with a search for lower electronic states (134 atoms): 1,610 s on 16 vCPUs (AMD EPYC).", "HSE06-D3(BJ) single point in our DFT code, with a search for lower electronic states (142 atoms): 32 s on one H100.", "search for a molecule's low forms with the learned potential OrbMol-v2 (8 atoms): 14 s on 8 vCPUs (Intel Xeon).", "r²SCAN+rVV10 relaxation of a molecule in our DFT code, with the learned potential OrbMol-v2 choosing the steps (8 atoms): 18 s on 16 vCPUs (AMD EPYC).", "r²SCAN+rVV10 single point of a molecule in our DFT code, with a search for lower electronic states, 2 runs (8 atoms): 40 to 56 s each on 8 vCPUs (AMD EPYC).", "rev-vdW-DF2 single point of a molecule in our DFT code, with a search for lower electronic states (8 atoms): 25 s on 8 vCPUs (AMD EPYC).", "RPBE single point of a molecule in our DFT code, with a search for lower electronic states (8 atoms): 12 s on 8 vCPUs (AMD EPYC).", "HSE06-D3(BJ) single point of a molecule in our DFT code, with a search for lower electronic states (8 atoms): 28 s on 8 vCPUs (AMD EPYC).", "ωB97M-V single point of a molecule in our DFT code, with a search for lower electronic states (8 atoms): 117 s on 8 vCPUs (AMD EPYC)."]}